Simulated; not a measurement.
{"formula": "UCr6P4", "space_group": "P-6m2", "property": "surface energy and work function", "of": {"face": "(1 0 -1 0)", "terminations": ["Cr, with 2 Cr at 0.41 Å beneath it as cut", "2 P, with Cr at 0.66 Å beneath it as cut"]}, "method": {"name": "r²SCAN on a slab", "program": "dft", "known_error": "In our r²SCAN tests on four faces of Fe and Ni, work functions were 0.25 to 1.0 eV too low, and Fe's mean surface energy matched measurement; other magnets' are untested."}, "notes": ["The slab was started in the crystal's magnetic order, and no other was tried at the face.", "Its f electrons can settle in other orbitals than the crystal's, which isn't checked directly. In our tests that moved a metal's surface energy by about 0.1 J/m², and made an oxide's far too high.", "The surface stress is rough: in our test on one face of a metal, it went from 0.8 to 1.9 N/m with the mesh and the thickness.", "The moments are sizes, for each element's outermost atoms, however deep those lie. Each is within a sphere whose radius is about 0.4 of its atom's shortest bond, so a change in that bond at the face changes the value by that alone.", "The cut breaks 23.9 Cr–P (2.36 to 2.48 Å), 8.0 Cr–Cr (2.75 Å) and 8.0 U–Cr (3.01 Å) bonds per nm², for the two new faces together.", "The slab's two sides differ, so its energy and stress are their means, and any pair of numbers is in the order of the terminations.", "The slab is bare and stoichiometric. A learned potential (PET-OMat) chose its cut and starting positions, from which r²SCAN relaxed it, with its middle held. A reconstruction may have been missed, and no other thickness was tried.", "The values leave out spin–orbit coupling.", "The remaining notes are on the crystal's structure and ground state.", "r²SCAN puts the magnetic metals Cr, Fe and Co too low in energy beside many of their compounds, so one that has been made can seem unstable, most of all where that element is among its competing phases.", "A partly filled 5f shell has several states in r²SCAN, and a calculation can end in one that is up to 0.1 eV per atom above the lowest, with another gap and another ranking of the magnetic orders. In our tests, r²SCAN's volumes for metals with moments on uranium ran from 4% too small to 7% too large.", "DFT can miss strong correlation in the 5f bands of uranium, so the real states at the Fermi level may be quite different.", "r²SCAN can give a metal moments that are too large, or that the real one lacks, and can choose the wrong order."], "caution": "Some of these results are doubtful; see the notes after them.", "values": {"mean_surface_energy_J_per_m2": 1.59, "work_function_eV": [3.76, 4.91], "mean_tensile_surface_stress_averaged_over_directions_N_per_m": -2.0, "outer_atoms_move_out_from_slab_middle_A": [{"Cr": 0.16}, {"P": -0.09}], "moment_within_spheres_of_topmost_atoms_μB": [{"Cr": 3.65, "U": 2.08}, {"Cr": 2.78, "U": 1.96}], "their_moment_within_spheres_in_the_crystal_μB": [{"Cr": 1.53, "U": 2.05}, {"Cr": 2.4, "U": 2.05}]}, "structure": {"cell": {"a": 7.05, "c": 3.556}, "sites": [["U", "1a", 0, 0, 0], ["Cr", "3j", 0.5364, 0.4636, 0], ["Cr", "3k", 0.2042, 0.7958, 0.5], ["P", "1c", "1/3", "2/3", 0], ["P", "3k", 0.8149, 0.1851, 0.5]], "relaxed_in": "r²SCAN", "starting_structure": "a calculated one from the Materials Project", "slab": {"atoms": 22, "thickness_A": 12.2, "surface_cell": {"a": 3.56, "b": 7.05, "gamma": 90.0}}}, "ground_state": {"method": "r²SCAN", "program": "dft", "energy_above_hull_meV_per_atom": 23, "magnetic_order": "antiferromagnetic"}, "notes_on_the_results": {"notes": ["Those differ slightly, which adds to the error of any difference between the runs, and can by itself fail a check.", "The remaining notes are on the crystal's structure and ground state.", "The ground state's moments on uranium are the spins alone, without the orbital moments that spin–orbit coupling brings. The real moments on uranium, and their order, may be quite different, and in many such metals they vanish.", "In its magnetic order, a distortion shifts atoms by up to 0.06 Å, which is averaged out in the structure that is given."]}, "run_times": {"this_property": ["The learned potential PET-OMat, first guess at the structure, which DFT may not use (22 atoms): 11 s on 4 vCPUs (AMD EPYC).", "The learned potential PET-OMat, screening and relaxations of candidate slabs, 5 runs: from 55 s (at most 96 atoms, 1 face) to 5.6 min (at most 96 atoms, 6 faces) on 16 vCPUs, summing to 13 min.", "r²SCAN relaxation in a fixed cell, 2 runs (spin-polarised, cell with vacuum): 5.3 min (22 atoms, 66 k-points, 6 steps) and 77 min (66 atoms, 18 k-points, 7 steps) on 16 vCPUs (AMD EPYC).", "r²SCAN single point, 2 runs (spin-polarised, cell with vacuum): 4.4 min (22 atoms, 128 k-points) and 55 min (66 atoms, 40 k-points) on 16 vCPUs (AMD EPYC).", "r²SCAN single point, 4 runs (spin-polarised): from 2.2 min (22 atoms, 760 k-points) to 4.5 min (44 atoms, 80 k-points, cell with vacuum) on 16 vCPUs (AMD EPYC), summing to 12 min.", "r²SCAN relaxation in a fixed cell (44 atoms, 33 k-points, spin-polarised, cell with vacuum, 7 steps): 4.6 min on 16 vCPUs (AMD EPYC).", "Together these used 46 vCPU-hours.", "These runs were for 3 cuts of its faces together."]}}